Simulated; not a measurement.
{"formula": "TiPd2Cu", "space_group": "Pmmn", "property": "Bader charges", "method": {"name": "r²SCAN, with Bader's analysis of the density", "program": "our DFT code", "known_error": "In our tests on over 100 crystals, our DFT code's and VASP's mean charges of an element differed by 0.01 e in the median, and by about 0.3 e at most, in perchlorates, where our DFT code's match a calculation with all the electrons."}, "notes": ["A Bader charge is not an oxidation state: in a salt it's usually smaller, and in an alloy it also counts how the atoms share the space.", "Our own script averages the atoms' charges, and gives any maximum of the density on a bond between two like atoms of a non-metal or metalloid to those atoms.", "Electrons between the atoms, as in an electride, count as an atom's unless the density has a maximum there."], "caution": "The crystal's structure or ground state is in some doubt; see the notes after the results.", "structure": {"origin_choice": 2, "cell": {"a": 4.44, "b": 5.463, "c": 4.654}, "sites": [["Ti", "2a", 0.25, 0.25, 0.1619], ["Pd", "4e", 0.25, -0.0001, 0.6823], ["Cu", "2b", 0.25, 0.75, 0.1812]], "relaxed_in": "r²SCAN", "starting_structure": "a calculated one from the Alexandria database"}, "values": {"mean_charges_e": {"Ti": 1.55, "Pd": -0.72, "Cu": -0.11}, "mean_basin_volumes_Å3": {"Ti": 9.5, "Pd": 17.3, "Cu": 12.4}}, "ground_state": {"method": "r²SCAN", "program": "our DFT code", "energy_above_hull_meV_per_atom": 15, "magnetic_order": "none"}, "notes_on_the_results": {"notes": ["The remaining notes are on the crystal's structure and ground state.", "The crystal lies 15 meV per atom above another structure of this formula, one from Alexandria in space group I4/mmm."]}, "run_times": {"this_property": ["Our DFT code, r²SCAN single point with Bader charges (8 atoms, 784 k-points): 35 s on 4 vCPUs (AMD EPYC)."]}}